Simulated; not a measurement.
{"formula": "GaMo4S8", "space_group": "F-43m", "property": "relaxed structure and ground state", "method": {"name": "PBE", "program": "VASP 6.6.1", "in_general": "The crystal is relaxed with density functional theory in VASP, a plane-wave PAW code, using PBE, a GGA functional, with spin. DFT starts from a learned potential's guess (PET-MAD or PET-OMat) where that lies near the starting structure, and from the starting structure too where the guess goes far. A few collinear magnetic orders are tried wherever a moment survives, and the relaxation keeps the starting symmetry unless such an order lowers it. All this is at 0 K, for perfectly ordered crystals, without zero-point energy, spin–orbit coupling, a Hubbard U or long-range dispersion forces. VASP gives the energies, forces and stresses, and our own optimiser moves the atoms and the cell, with the stress corrected for the finite cutoff.", "caveats": ["The ground state's runs didn't search the filling of the open d or f shell, so a state of lower energy, perhaps with a gap, may have been missed."]}, "caution": "Some of these results are doubtful; see the notes after them.", "structure": {"cell": {"a": 9.818}, "sites": [["Ga", "4a", 0, 0, 0], ["Mo", "16e", 0.3978, 0.3978, 0.3978], ["S", "16e", 0.136, 0.136, 0.136], ["S", "16e", 0.6332, 0.6332, 0.6332]], "relaxed_in": "PBE", "starting_structure": "a measured one from the Crystallography Open Database", "before_relaxation": {"space_group": "F-43m", "cell": {"a": 9.74}, "sites": [["Ga", "4a", 0, 0, 0], ["Mo", "16e", 0.3974, 0.3974, 0.3974], ["S", "16e", 0.135, 0.135, 0.135], ["S", "16e", 0.6343, 0.6343, 0.6343]]}}, "values": {"volume_Å3_per_atom": 18.2, "density_g_per_cm3": 4.98, "formation_energy_eV_per_atom": -0.784, "band_gap_eV": 0.0, "magnetic_order": "ferromagnetic", "net_spin_moment_μB_per_formula_unit": 1.0, "largest_atomic_spin_moment_μB": 0.16}, "measured": ["Measured at an unlisted temperature: a = 9.740 Å (Journal of Solid State Chemistry, 1984; COD 1008242). The relaxed volume is 2.4% larger. In the measured cell, the relaxed fractional coordinates put every atom within 0.02 Å of its measured place."], "notes_on_the_results": {"notes": ["Relaxed GaMo₄S₈: space group F-43m, 13 atoms in the primitive cell, 18.20 Å³ per atom, 4.98 g/cm³", "Neighbours: Ga has 4 S at 2.31 Å [GaS₄ tetrahedron]. Mo has 6 S (3 at 2.35 and 3 at 2.61 Å) and 3 Mo at 2.84 Å [MoS₆ octahedron, uneven bonds, angles 75 to 104°]. S1 has 1 Ga at 2.31 Å and 3 Mo at 2.61 Å. S2 has 3 Mo at 2.35 Å.", "Formation energy: −0.784 eV per atom, from α-Ga (space group Cmce), bcc Mo (space group Im-3m) and orthorhombic S₈ (space group Fddd).", "Magnetism: ferromagnetic, with a net moment of 1.00 μB per formula unit (μ₀M = 0.049 T). The moments within atomic spheres, whose radii are about 0.4 of each atom's shortest bond and so grow with it, are Mo 0.16 μB. DFT often gives a metal weak moments that the real one lacks, so these may not be real.", "This is the lowest state found from 12 collinear starts. On the structure relaxed from parallel spins, rougher runs with fewer k-points give the states these energies in meV per Mo: parallel, 0; no moments, +6.6. With the full k-points, and relaxed only where that promised a gain, the best other state lies 6.5 meV per Mo higher.", "The Mo ions lie on a symmetry axis with their d level partly filled. Uniform strains that split it led to no clearly lower state, but no run started from a Jahn–Teller distortion that alternates from ion to ion. So PBE could have missed a gap that needs such a distortion, or an order of the orbitals or charges.", "Band gap (PBE): none, so it is a metal. Its Fermi level lies less than 0.1 eV below a gap of about 1.0 eV, with 1 hole between them for every 13 atoms. The density of states at the Fermi level, averaged over about 0.1 eV, is 0.78 per eV per atom. Its spin polarisation is 79%, in favour of the minority spin. It is a half-metal: the majority spin has a gap of 1.17 eV, with the Fermi level 0.10 eV above the gap's lower edge. But the average reaches an edge of that gap, so the polarisation isn't a half-metal's 100% in the other spin, and the crystal may only be near one."]}, "run_times": {"this_calculation": ["VASP, PBE single point, 16 runs (13 atoms): from 22 s (5×5×5 k-mesh, light settings) to 2.2 min (4×4×4 k-mesh, spin-polarised, light settings) on 16 vCPUs, summing to 17 min.", "VASP, PBE single point, 3 runs (26 atoms, 64 k-points, spin-polarised, light settings): 2.6 to 3.9 min each on 32 vCPUs, summing to 9.2 min.", "The learned potential PET-OMat, finite-difference Hessian to precondition DFT's relaxation, 4 runs (13 atoms): 8 to 13 s each on 4 vCPUs (AMD EPYC), summing to 44 s.", "VASP, PBE relaxation, 4 runs (13 atoms, spin-polarised): from 2.7 min (192 k-points, 1 step) to 6.8 min (5×5×5 k-mesh, 5 steps) on 16 vCPUs, summing to 17 min.", "VASP, PBE single point with band energies (13 atoms, 6×6×6 k-mesh, bands at 32 k-points, spin-polarised): 3.5 min on 16 vCPUs (AMD EPYC).", "Together these used 15 vCPU-hours."]}}